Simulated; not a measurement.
{"subject": "Diffusion of Ru along the Σ11 (332)[1-10] symmetric tilt boundary of Cu (fcc)", "series": ["Solutes and the host's own atoms diffusing along the Σ11 (332)[1-10] symmetric tilt boundary of Cu (fcc), in which the moving element changes", "Diffusion of Ru along grain boundaries of Cu (fcc), in which the boundary changes", "Diffusion of Ru along the Σ11 (332)[1-10] symmetric tilt boundary of metals, in which the host changes"], "method": "Plane-wave PAW r²SCAN, at a cutoff of 450 eV, with no spin–orbit coupling, zero-point energy, tunnelling or entropy. The periodic cell has 248 sites and one defect, 10.1 Å from its images. Its size is fixed, as are the atoms at its second boundary, 12.1 Å away. The perfect crystal's cell has 108 sites, and meshes that are about as dense. A learned potential proposed the defect's forms and the hops between them, some of several atoms at once, within about 4.5 Å of the boundary. An optimiser of ours then relaxed on r²SCAN's forces the forms that might be lowest, and the forms and saddles of the lowest routes, aiming at 0.03 eV/Å, on 4 k-points and with a Gaussian smearing of 0.25 eV. It passed by those of the host's hops that the potential, corrected by the case's DFT results, put about 0.3 eV or more under their route's top. Hops in which atoms pass from site to site in a ring round the cell were left out. Each relaxed hop was traced from end to end, in steps that move no atom by more than about 1 Å, so a short one may have no points but its ends and its top. No frequencies were calculated. Each energy is a single point on 21 k-points, with a search for lower electronic states, extrapolated from a smearing of 0.15 eV. There the program solves a few k-points and interpolates to the rest, and the search's trials take a coarser mesh. The other methods are such single points on r²SCAN's deciding structures, on 21 k-points, scaled to their own volume of Cu: PBEsol (360 eV, lengths × 0.9964) and RPBE (360 eV, lengths × 1.0269). Lengths, charges and moments are r²SCAN's. A route is a chain of hops that carries Ru on without end, at least partly along the named direction, and its migration barrier is its highest point over that defect's lowest form. A guest and its vacancy or extra atom travel together, within about half the cell's width, so routes on which they part are left out. Each activation energy counts from the lowest state in its own cell, so where the boundary binds the mover it can have a higher one than the crystal and still carry more. An activation energy adds the cost of forming that defect from the lowest state of Ru in the same cell, with the host's atoms taken from or given to the perfect crystal.", "known_errors": "In random cases without a gap, a second search, twice as hard and on another potential, changed the easiest direction's value by 0.03 eV on average (2% of the mean value), and by over 0.1 eV in 4 of 32, and the other direction's by 0.02 eV on average (1% of the mean value), and by over 0.1 eV in 3 of 32. In tests, mostly of metals' grain boundaries, a new search in a cell of about twice the area changed the easiest direction's value by 0.15 eV on average (8% of the mean value), and by over 0.1 eV in 7 of 12, and the other direction's by 0.13 eV on average (6% of the mean value), and by over 0.1 eV in 3 of 11. One ordered boundary or interface at 0 K isn't a real one, which is more disordered and has many routes.", "lab_check": "This sort missed its lab check, of activation energies in metals. Differences between guests in one metal were off by 0.41 eV, or 148% of their measured size. Differences between metals' self-diffusion were off by 0.50 eV, or 54% of their measured size. Most guests' measurements are of the triple product, which includes segregation, and were compared with the route's top over the guest in the perfect crystal. The median of three of our higher-energy boundaries stood for a polycrystal. Each was taken in its easiest direction, though a real polycrystal needs the harder ones too.", "clean_boundary": {"method": "r²SCAN", "crystal": "fcc", "sigma": 11, "disorientation_deg": 50.48, "energy_J_m2": 0.771, "excess_volume_A": 0.24, "work_of_separation_J_m2": 2.65, "roomiest_hole_radius_A": 2.02, "roomiest_hole_radius_in_the_bulk_A": 1.79, "repeat_in_coincidence_cells": 1, "found_by": "A search of 1,352 trials on interatomic potentials, ranked by the learned PET-MAD, varied the grains' slide, the boundary's number of atoms and its repeat, at the crystal's composition. r²SCAN relaxed the lowest candidates, and this is the lowest of those that ended soundly, or the simplest that ties with it."}, "doubts": ["Some of these results are doubtful; see the notes after them."], "in_the_perfect_crystal": [{"defect": "Ru on a site", "searched": {"PET-MAD": {"starts": 5, "forms": 1}, "r²SCAN": {"forms": 1}}, "forms": [{"form": "A", "Ru": {"neighbours_A": {"Cu": [2.55, 2.55, 2.55, 2.55, 2.55, 2.56, 2.56, 2.56, 2.56, 2.56, 2.56, 2.56]}, "next_atom_beyond_those_A": 3.58, "Voronoi_volume_A3": 11.8, "from_the_nearest_Cu_site_A": 0.0, "Bader_charge_e": -0.25, "moment_muB": -0.0}, "over_the_lowest_form_eV": {"r²SCAN": 0.0}}], "lowest_form_over_the_lowest_state_of_Ru_here_eV": {"r²SCAN": 0.0, "PBEsol": 0.0, "RPBE": 0.0}}, {"defect": "Ru in place of Cu, with one Cu vacancy", "searched": {"PET-MAD": {"starts": 20, "forms": 6, "paths": 9}, "r²SCAN": {"forms": 6, "paths": 1}}, "forms": [{"form": "A", "Ru": {"neighbours_A": {"Cu": [2.54, 2.55, 2.55, 2.55, 2.55, 2.55, 2.56, 2.56, 2.56, 2.56, 2.56, 2.56]}, "next_atom_beyond_those_A": 3.56, "Voronoi_volume_A3": 11.8, "from_the_nearest_Cu_site_A": 0.02, "Bader_charge_e": -0.25, "moment_muB": -0.0}, "emptiest_Cu_site_before_it_was_emptied": {"neighbours_A": {"Cu": [2.53, 2.53, 2.53, 2.53, 2.53, 2.53, 2.53, 2.53, 2.53, 2.53, 2.53, 2.53]}, "next_atom_beyond_those_A": 3.58, "Voronoi_volume_A3": 11.4}, "nearest_atom_to_that_site_now_A": 2.48, "Ru_to_that_A": 4.36, "over_the_lowest_form_eV": {"r²SCAN": 0.0}}, {"form": "B", "Ru": {"neighbours_A": {"Cu": [2.55, 2.55, 2.55, 2.56, 2.56, 2.56, 2.56, 2.56, 2.56, 2.56, 2.56, 2.56]}, "next_atom_beyond_those_A": 3.57, "Voronoi_volume_A3": 11.8, "from_the_nearest_Cu_site_A": 0.01, "Bader_charge_e": -0.25, "moment_muB": 0.0}, "emptiest_Cu_site_before_it_was_emptied": {"neighbours_A": {"Cu": [2.53, 2.53, 2.53, 2.53, 2.53, 2.53, 2.53, 2.53, 2.53, 2.53, 2.53, 2.53]}, "next_atom_beyond_those_A": 3.58, "Voronoi_volume_A3": 11.4}, "nearest_atom_to_that_site_now_A": 2.49, "Ru_to_that_A": 5.65, "over_the_lowest_form_eV": {"r²SCAN": 0.05}}, {"form": "C", "Ru": {"neighbours_A": {"Cu": [2.55, 2.55, 2.55, 2.55, 2.56, 2.56, 2.56, 2.56, 2.56, 2.56, 2.56, 2.58]}, "next_atom_beyond_those_A": 3.57, "Voronoi_volume_A3": 11.8, "from_the_nearest_Cu_site_A": 0.01, "Bader_charge_e": -0.25, "moment_muB": -0.0}, "emptiest_Cu_site_before_it_was_emptied": {"neighbours_A": {"Cu": [2.53, 2.53, 2.53, 2.53, 2.53, 2.53, 2.53, 2.53, 2.53, 2.53, 2.53, 2.53]}, "next_atom_beyond_those_A": 3.58, "Voronoi_volume_A3": 11.4}, "nearest_atom_to_that_site_now_A": 2.46, "Ru_to_that_A": 5.04, "over_the_lowest_form_eV": {"r²SCAN": 0.1}}, {"form": "D", "Ru": {"neighbours_A": {"Cu": [2.52, 2.52, 2.52, 2.52, 2.55, 2.55, 2.57, 2.57, 2.58, 2.58, 2.58]}, "next_atom_beyond_those_A": 3.49, "Voronoi_volume_A3": 12.7, "from_the_nearest_Cu_site_A": 0.06, "Bader_charge_e": -0.23, "moment_muB": 0.0}, "emptiest_Cu_site_before_it_was_emptied": {"neighbours_A": {"Cu": [2.53, 2.53, 2.53, 2.53, 2.53, 2.53, 2.53, 2.53, 2.53, 2.53, 2.53, 2.53]}, "next_atom_beyond_those_A": 3.58, "Voronoi_volume_A3": 11.4}, "nearest_atom_to_that_site_now_A": 2.46, "Ru_to_that_A": 2.46, "over_the_lowest_form_eV": {"r²SCAN": 0.13}}], "lowest_form_over_the_lowest_state_of_Ru_here_eV": {"r²SCAN": 1.13, "PBEsol": 1.23, "RPBE": 0.98}, "main_hops": [{"hop": 1, "between_forms": ["D", "D"], "atoms_that_move_A": [["Ru", 2.4]], "Ru_at_the_top": {"neighbours_A": {"Cu": [2.41, 2.41, 2.41, 2.41, 2.73, 2.73, 2.73, 2.73]}, "next_atom_beyond_those_A": 3.28, "Voronoi_volume_A3": 14.8, "Bader_charge_e": -0.03, "moment_muB": 1.37}, "top_over_its_two_ends_eV": {"r²SCAN": [1.14, 1.14]}, "top_over_the_lowest_form_eV": {"r²SCAN": 1.26}}], "lowest_route_in_any_direction": {"hops_in_a_repeat": 5, "repeat_A": 2.53, "highest_hop": 1, "migration_barrier_eV": {"r²SCAN": 1.26, "PBEsol": 1.33, "RPBE": 1.22}}}, {"defect": "Ru as an interstitial, or on a site beside an interstitial Cu atom", "not_calculated": "The learned potential put this defect's forms, and any routes that it found, over 1 eV above another's."}], "at_the_boundary": [{"defect": "Ru on a site", "searched": {"PET-MAD": {"starts": 27, "forms": 11}, "r²SCAN": {"forms": 5}}, "forms": [{"form": "A", "Ru": {"height_A": 1.47, "neighbours_A": {"Cu": [2.53, 2.53, 2.55, 2.55, 2.61, 2.61, 2.63, 2.63, 2.69, 2.7, 2.85, 2.87, 3.08]}, "next_atom_beyond_those_A": 3.59, "Voronoi_volume_A3": 13.2, "from_the_nearest_Cu_site_A": 0.06, "Bader_charge_e": -0.2, "moment_muB": 0.0}, "over_the_lowest_form_eV": {"r²SCAN": 0.0}}, {"form": "B", "Ru": {"height_A": 3.54, "neighbours_A": {"Cu": [2.5, 2.52, 2.52, 2.55, 2.55, 2.61, 2.61, 2.61, 2.62, 2.66, 2.67, 2.68]}, "next_atom_beyond_those_A": 3.22, "Voronoi_volume_A3": 12.3, "from_the_nearest_Cu_site_A": 0.05, "Bader_charge_e": -0.23, "moment_muB": -0.0}, "over_the_lowest_form_eV": {"r²SCAN": 0.05}}, {"form": "C", "Ru": {"height_A": 0.64, "neighbours_A": {"Cu": [2.53, 2.53, 2.55, 2.55, 2.55, 2.56, 2.59, 2.6, 2.61, 2.62, 2.63, 2.63]}, "next_atom_beyond_those_A": 3.6, "Voronoi_volume_A3": 12.2, "from_the_nearest_Cu_site_A": 0.01, "Bader_charge_e": -0.25, "moment_muB": -0.0}, "over_the_lowest_form_eV": {"r²SCAN": 0.08}}], "lowest_form_over_the_lowest_state_of_Ru_here_eV": {"r²SCAN": 0.0, "PBEsol": 0.0, "RPBE": 0.0}}, {"defect": "Ru in place of Cu, with one Cu vacancy", "searched": {"PET-MAD": {"starts": 270, "forms": 228, "paths": 405}, "r²SCAN": {"forms": 12, "paths": 9, "further_tops_looked_at": 11}}, "forms": [{"form": "A", "Ru": {"height_A": 0.25, "neighbours_A": {"Cu": [2.62, 2.63, 2.63, 2.66, 2.66, 2.66, 2.67, 2.76, 2.76, 2.95, 2.95, 3.11, 3.16, 3.16]}, "next_atom_beyond_those_A": 3.55, "Voronoi_volume_A3": 15.1, "from_the_nearest_Cu_site_A": 0.88, "Bader_charge_e": -0.05, "moment_muB": 1.15}, "emptiest_Cu_site_before_it_was_emptied": {"height_A": 0.59, "neighbours_A": {"Cu": [2.35, 2.4, 2.42, 2.42, 2.46, 2.46, 2.51, 2.51, 2.53, 2.53]}, "next_atom_beyond_those_A": 3.18, "Voronoi_volume_A3": 11.5}, "nearest_atom_to_that_site_now_A": 1.59, "Ru_to_that_A": 1.59, "over_the_lowest_form_eV": {"r²SCAN": 0.0}}, {"form": "B", "Ru": {"height_A": 0.6, "neighbours_A": {"Cu": [2.5, 2.51, 2.57, 2.57, 2.57, 2.59, 2.6, 2.61, 2.62, 2.63, 2.64, 2.67]}, "next_atom_beyond_those_A": 3.53, "Voronoi_volume_A3": 12.3, "from_the_nearest_Cu_site_A": 0.1, "Bader_charge_e": -0.24, "moment_muB": 0.0}, "emptiest_Cu_site_before_it_was_emptied": {"height_A": 0.59, "neighbours_A": {"Cu": [2.35, 2.4, 2.42, 2.42, 2.46, 2.46, 2.51, 2.51, 2.53, 2.53]}, "next_atom_beyond_those_A": 3.18, "Voronoi_volume_A3": 11.5}, "nearest_atom_to_that_site_now_A": 1.64, "Ru_to_that_A": 4.06, "host_atoms_well_off_their_sites": 1, "over_the_lowest_form_eV": {"r²SCAN": 0.2}}, {"form": "C", "Ru": {"height_A": 0.62, "neighbours_A": {"Cu": [2.51, 2.52, 2.52, 2.54, 2.55, 2.56, 2.58, 2.59, 2.61, 2.63, 2.63]}, "next_atom_beyond_those_A": 3.45, "Voronoi_volume_A3": 12.7, "from_the_nearest_Cu_site_A": 0.08, "Bader_charge_e": -0.23, "moment_muB": 0.0}, "emptiest_Cu_site_before_it_was_emptied": {"height_A": 0.59, "neighbours_A": {"Cu": [2.35, 2.4, 2.42, 2.42, 2.46, 2.46, 2.51, 2.51, 2.53, 2.53]}, "next_atom_beyond_those_A": 3.18, "Voronoi_volume_A3": 11.5}, "nearest_atom_to_that_site_now_A": 1.57, "Ru_to_that_A": 2.43, "host_atoms_well_off_their_sites": 1, "over_the_lowest_form_eV": {"r²SCAN": 0.28}}, {"form": "D", "Ru": {"height_A": 0.58, "neighbours_A": {"Cu": [2.4, 2.45, 2.46, 2.49, 2.5, 2.51, 2.55, 2.56, 2.58, 2.61]}, "next_atom_beyond_those_A": 3.0, "Voronoi_volume_A3": 12.2, "from_the_nearest_Cu_site_A": 0.07, "Bader_charge_e": -0.24, "moment_muB": 0.0}, "emptiest_Cu_site_before_it_was_emptied": {"height_A": 0.59, "neighbours_A": {"Cu": [2.35, 2.4, 2.42, 2.42, 2.46, 2.46, 2.51, 2.51, 2.53, 2.53]}, "next_atom_beyond_those_A": 3.18, "Voronoi_volume_A3": 11.5}, "nearest_atom_to_that_site_now_A": 1.69, "Ru_to_that_A": 6.49, "host_atoms_well_off_their_sites": 1, "over_the_lowest_form_eV": {"r²SCAN": 0.55}}, {"form": "E", "Ru": {"height_A": 0.88, "neighbours_A": {"Cu": [2.42, 2.49, 2.49, 2.55, 2.63, 2.65, 2.7, 2.72, 2.72, 2.83]}, "next_atom_beyond_those_A": 3.25, "Voronoi_volume_A3": 14.5, "from_the_nearest_Cu_site_A": 0.29, "Bader_charge_e": -0.08, "moment_muB": 1.17}, "emptiest_Cu_site_before_it_was_emptied": {"height_A": 0.65, "neighbours_A": {"Cu": [2.49, 2.49, 2.51, 2.51, 2.53, 2.53, 2.56, 2.59, 2.59, 2.6, 2.61, 2.61]}, "next_atom_beyond_those_A": 3.6, "Voronoi_volume_A3": 11.8}, "nearest_atom_to_that_site_now_A": 2.27, "Ru_to_that_A": 2.27, "over_the_lowest_form_eV": {"r²SCAN": 0.89}}, {"form": "F", "Ru": {"height_A": 0.59, "neighbours_A": {"Cu": [2.4, 2.45, 2.47, 2.48, 2.49, 2.51, 2.51, 2.54, 2.57]}, "next_atom_beyond_those_A": 3.04, "Voronoi_volume_A3": 13.0, "from_the_nearest_Cu_site_A": 0.06, "Bader_charge_e": -0.18, "moment_muB": 0.96}, "emptiest_Cu_site_before_it_was_emptied": {"height_A": 0.65, "neighbours_A": {"Cu": [2.49, 2.49, 2.51, 2.51, 2.53, 2.53, 2.56, 2.59, 2.59, 2.6, 2.61, 2.61]}, "next_atom_beyond_those_A": 3.6, "Voronoi_volume_A3": 11.8}, "nearest_atom_to_that_site_now_A": 2.42, "Ru_to_that_A": 2.54, "over_the_lowest_form_eV": {"r²SCAN": 1.21}}], "lowest_form_over_the_lowest_state_of_Ru_here_eV": {"r²SCAN": 0.48, "PBEsol": 0.54, "RPBE": 0.49}, "main_hops": [{"hop": 1, "between_forms": ["one that isn't listed", "E"], "atoms_that_move_A": [["Cu", 2.31], ["Cu", 0.88]], "Cu_at_the_top": {"height_A": 0.61, "neighbours_A": {"Cu": [2.31, 2.33, 2.37, 2.39, 2.52, 2.57, 2.59, 2.7, 2.75]}, "next_atom_beyond_those_A": 3.05, "Voronoi_volume_A3": 13.0, "Bader_charge_e": 0.02, "moment_muB": 0.0}, "top_over_the_lowest_form_eV": {"r²SCAN": 1.07}}, {"hop": 2, "between_forms": ["E", "B"], "atoms_that_move_A": [["Ru", 2.19], ["Cu", 1.74]], "Ru_at_the_top": {"height_A": 0.58, "neighbours_A": {"Cu": [2.46, 2.47, 2.52, 2.54, 2.58, 2.67]}, "next_atom_beyond_those_A": 2.95, "Voronoi_volume_A3": 15.4, "Bader_charge_e": -0.0, "moment_muB": 1.54}, "top_over_its_two_ends_eV": {"r²SCAN": [0.26, 0.95]}, "top_over_the_lowest_form_eV": {"r²SCAN": 1.15}}, {"hop": 3, "between_forms": ["one that isn't listed", "D"], "atoms_that_move_A": [["Cu", 2.36], ["Cu", 1.66]], "Cu_at_the_top": {"height_A": 0.63, "neighbours_A": {"Cu": [2.38, 2.38, 2.45, 2.46, 2.52, 2.7, 2.91, 2.96]}, "next_atom_beyond_those_A": 3.16, "Voronoi_volume_A3": 14.8, "Bader_charge_e": 0.06, "moment_muB": -0.0}, "top_over_the_lowest_form_eV": {"r²SCAN": 1.33}}, {"hop": 4, "between_forms": ["one that isn't listed", "one that isn't listed"], "atoms_that_move_A": [["Cu", 2.42], ["Cu", 0.86]], "Cu_at_the_top": {"height_A": 0.59, "neighbours_A": {"Cu": [2.31, 2.32, 2.35, 2.38, 2.55, 2.61, 2.64, 2.73, 2.76]}, "next_atom_beyond_those_A": 3.07, "Voronoi_volume_A3": 13.3, "Bader_charge_e": 0.03, "moment_muB": 0.0}, "top_over_the_lowest_form_eV": {"r²SCAN": 1.41}}, {"hop": 5, "between_forms": ["C", "F"], "atoms_that_move_A": [["Ru", 2.46], ["Cu", 1.01]], "Ru_at_the_top": {"height_A": 0.61, "neighbours_A": {"Cu": [2.37, 2.4, 2.43, 2.47, 2.55, 2.56, 2.58, 2.83, 2.84, 2.86, 2.86]}, "next_atom_beyond_those_A": 3.56, "Voronoi_volume_A3": 13.6, "Bader_charge_e": -0.19, "moment_muB": 0.6}, "top_over_its_two_ends_eV": {"r²SCAN": [1.13, 0.2]}, "top_over_the_lowest_form_eV": {"r²SCAN": 1.42}}, {"hop": 6, "between_forms": ["F", "D"], "atoms_that_move_A": [["Cu", 2.4], ["Cu", 1.66]], "Cu_at_the_top": {"height_A": 0.61, "neighbours_A": {"Cu": [2.38, 2.39, 2.46, 2.47, 2.53, 2.66]}, "next_atom_beyond_those_A": 2.93, "Voronoi_volume_A3": 14.9, "Bader_charge_e": 0.07, "moment_muB": 0.0}, "top_over_its_two_ends_eV": {"r²SCAN": [0.21, 0.88]}, "top_over_the_lowest_form_eV": {"r²SCAN": 1.43}}], "lowest_route_along_[1-10]": {"hops_in_a_repeat": 7, "repeat_A": {"[1-10]": 2.53, "[11-3]": 0.0}, "highest_hop": 2, "migration_barrier_eV": {"r²SCAN": 1.15, "PBEsol": 1.33, "RPBE": 1.09}}, "lowest_route_along_[11-3]": {"hops_in_a_repeat": 32, "repeat_A": {"[1-10]": 0.0, "[11-3]": 11.86}, "highest_hop": 6, "migration_barrier_eV": {"r²SCAN": 1.43, "PBEsol": 1.47, "RPBE": 1.14}}}, {"defect": "Ru as an interstitial, or on a site beside an interstitial Cu atom", "searched": {"PET-MAD": {"starts": 174, "forms": 53, "paths": 602}, "r²SCAN": {"forms": 24, "paths": 9, "further_tops_looked_at": 3}}, "forms": [{"form": "A", "Ru": {"height_A": 0.54, "neighbours_A": {"Cu": [2.55, 2.55, 2.58, 2.59, 2.61, 2.62, 2.63, 2.66, 2.69, 2.71, 2.73, 2.76, 2.92]}, "next_atom_beyond_those_A": 3.55, "Voronoi_volume_A3": 13.1, "from_the_nearest_Cu_site_A": 0.21, "Bader_charge_e": -0.17, "moment_muB": 0.34}, "Cu_atom_farthest_off_a_site": {"height_A": 0.46, "neighbours_A": {"Cu": [2.25, 2.28, 2.29, 2.31, 2.35, 2.35, 2.37, 2.47]}, "next_atom_beyond_those_A": 2.92, "Voronoi_volume_A3": 10.8, "from_the_nearest_Cu_site_A": 1.83}, "Ru_to_that_A": 2.92, "host_atoms_well_off_their_sites": 1, "over_the_lowest_form_eV": {"r²SCAN": 0.0}}, {"form": "B", "Ru": {"height_A": 1.51, "neighbours_A": {"Cu": [2.53, 2.53, 2.54, 2.54, 2.6, 2.61, 2.62, 2.62, 2.7, 2.74, 2.81, 2.93, 3.15]}, "next_atom_beyond_those_A": 3.55, "Voronoi_volume_A3": 13.3, "from_the_nearest_Cu_site_A": 0.03, "Bader_charge_e": -0.2, "moment_muB": -0.0}, "Cu_atom_farthest_off_a_site": {"height_A": 0.48, "neighbours_A": {"Cu": [2.27, 2.27, 2.3, 2.31, 2.31, 2.32, 2.35, 2.4]}, "next_atom_beyond_those_A": 3.14, "Voronoi_volume_A3": 10.7, "from_the_nearest_Cu_site_A": 1.93}, "Ru_to_that_A": 4.19, "host_atoms_well_off_their_sites": 1, "over_the_lowest_form_eV": {"r²SCAN": 0.03}}, {"form": "C", "Ru": {"height_A": 3.04, "neighbours_A": {"Cu": [2.52, 2.52, 2.52, 2.55, 2.56, 2.57, 2.57, 2.57, 2.57, 2.6, 2.61, 2.61]}, "next_atom_beyond_those_A": 3.53, "Voronoi_volume_A3": 11.9, "from_the_nearest_Cu_site_A": 0.07, "Bader_charge_e": -0.22, "moment_muB": -0.0}, "Cu_atom_farthest_off_a_site": {"height_A": 0.46, "neighbours_A": {"Cu": [2.28, 2.28, 2.29, 2.31, 2.32, 2.33, 2.38, 2.39]}, "next_atom_beyond_those_A": 3.2, "Voronoi_volume_A3": 10.8, "from_the_nearest_Cu_site_A": 1.99}, "Ru_to_that_A": 3.56, "host_atoms_well_off_their_sites": 1, "over_the_lowest_form_eV": {"r²SCAN": 0.07}}, {"form": "D", "Ru": {"height_A": 1.44, "neighbours_A": {"Cu": [2.5, 2.51, 2.51, 2.53, 2.54, 2.55, 2.56, 2.56, 2.58, 2.61, 2.63, 2.64]}, "next_atom_beyond_those_A": 3.5, "Voronoi_volume_A3": 11.9, "from_the_nearest_Cu_site_A": 0.04, "Bader_charge_e": -0.26, "moment_muB": 0.0}, "Cu_atom_farthest_off_a_site": {"height_A": 0.48, "neighbours_A": {"Cu": [2.28, 2.28, 2.3, 2.31, 2.31, 2.32, 2.37, 2.4]}, "next_atom_beyond_those_A": 3.17, "Voronoi_volume_A3": 10.8, "from_the_nearest_Cu_site_A": 1.95}, "Ru_to_that_A": 4.39, "host_atoms_well_off_their_sites": 1, "over_the_lowest_form_eV": {"r²SCAN": 0.11}}, {"form": "E", "Ru": {"height_A": 1.15, "neighbours_A": {"Cu": [2.42, 2.46, 2.49, 2.51, 2.52, 2.54, 2.56, 2.59, 2.6, 2.72, 2.75]}, "next_atom_beyond_those_A": 3.28, "Voronoi_volume_A3": 12.6, "from_the_nearest_Cu_site_A": 0.16, "Bader_charge_e": -0.2, "moment_muB": 0.0}, "Cu_atom_farthest_off_a_site": {"height_A": 0.54, "neighbours_A": {"Cu": [2.24, 2.25, 2.27, 2.32, 2.34, 2.37, 2.51], "Ru": [2.42]}, "next_atom_beyond_those_A": 2.92, "Voronoi_volume_A3": 10.8, "from_the_nearest_Cu_site_A": 1.77}, "Ru_to_that_A": 2.42, "host_atoms_well_off_their_sites": 1, "over_the_lowest_form_eV": {"r²SCAN": 0.25}}, {"form": "F", "Ru": {"height_A": 1.12, "neighbours_A": {"Cu": [2.4, 2.41, 2.43, 2.44, 2.52, 2.55, 2.61, 2.62, 2.69]}, "next_atom_beyond_those_A": 3.12, "Voronoi_volume_A3": 13.1, "from_the_nearest_Cu_site_A": 1.21, "Bader_charge_e": -0.14, "moment_muB": 0.76}, "Cu_atom_farthest_off_a_site": {"height_A": 0.19, "neighbours_A": {"Cu": [2.3, 2.3, 2.31, 2.33, 2.39, 2.55, 2.56], "Ru": [2.4]}, "next_atom_beyond_those_A": 2.92, "Voronoi_volume_A3": 11.5, "from_the_nearest_Cu_site_A": 1.5}, "Ru_to_that_A": 2.4, "host_atoms_well_off_their_sites": 2, "over_the_lowest_form_eV": {"r²SCAN": 0.76}}], "lowest_form_over_the_lowest_state_of_Ru_here_eV": {"r²SCAN": 0.74, "PBEsol": 0.78, "RPBE": 0.67}, "main_hops": [{"hop": 1, "between_forms": ["E", "F"], "atoms_that_move_A": [["Cu", 1.31], ["Ru", 1.07], ["Cu", 0.88]], "Ru_at_the_top": {"height_A": 1.12, "neighbours_A": {"Cu": [2.4, 2.41, 2.43, 2.44, 2.52, 2.55, 2.61, 2.62, 2.69]}, "next_atom_beyond_those_A": 3.12, "Voronoi_volume_A3": 13.1, "Bader_charge_e": -0.14, "moment_muB": 0.76}, "top": "Its higher end, as no barrier was found between the two.", "top_over_its_two_ends_eV": {"r²SCAN": [0.52, 0.0]}, "top_over_the_lowest_form_eV": {"r²SCAN": 0.77}}, {"hop": 2, "between_forms": ["E", "E"], "atoms_that_move_A": [["Cu", 3.17]], "Cu_at_the_top": {"height_A": 0.65, "neighbours_A": {"Cu": [2.14, 2.33, 2.41, 2.42, 2.44, 2.45], "Ru": [2.28]}, "next_atom_beyond_those_A": 2.77, "Voronoi_volume_A3": 11.6, "Bader_charge_e": -0.04, "moment_muB": -0.0}, "top_over_its_two_ends_eV": {"r²SCAN": [0.77, 0.77]}, "top_over_the_lowest_form_eV": {"r²SCAN": 1.02}}, {"hop": 3, "between_forms": ["E", "D"], "atoms_that_move_A": [["Ru", 2.52], ["Cu", 2.44], ["Cu", 2.26], ["Cu", 2.01]], "Ru_at_the_top": {"height_A": 1.42, "neighbours_A": {"Cu": [2.45, 2.46, 2.49, 2.49, 2.51, 2.52, 2.59, 2.63, 2.63, 2.69]}, "next_atom_beyond_those_A": 3.14, "Voronoi_volume_A3": 12.8, "Bader_charge_e": -0.19, "moment_muB": 0.57}, "top_over_its_two_ends_eV": {"r²SCAN": [1.44, 1.57]}, "top_over_the_lowest_form_eV": {"r²SCAN": 1.68}}], "lowest_route_along_[1-10]": {"hops_in_a_repeat": 3, "repeat_A": {"[1-10]": 2.53, "[11-3]": 0.0}, "highest_hop": 2, "migration_barrier_eV": {"r²SCAN": 1.02, "PBEsol": 1.04, "RPBE": 0.79}}, "lowest_route_along_[11-3]": {"hops_in_a_repeat": 18, "repeat_A": {"[1-10]": 0.0, "[11-3]": 11.86}, "highest_hop": 3, "migration_barrier_eV": {"r²SCAN": 1.68, "PBEsol": 1.73, "RPBE": 1.41}}}], "result": {"in the perfect crystal": {"carried_in_r²SCAN_by": "Ru in place of Cu, with one Cu vacancy", "activation_energy_eV": {"r²SCAN": 2.39, "PBEsol": 2.56, "RPBE": 2.2}}, "along [1-10]": {"carried_in_r²SCAN_by": "Ru in place of Cu, with one Cu vacancy", "activation_energy_eV": {"r²SCAN": 1.63, "PBEsol": 1.83, "RPBE": 1.45}}, "along [11-3]": {"carried_in_r²SCAN_by": "Ru in place of Cu, with one Cu vacancy", "activation_energy_eV": {"r²SCAN": 1.91, "PBEsol": 2.01, "RPBE": 1.63}}, "segregation_energy_eV_negative_if_bound": {"r²SCAN": -0.06, "PBEsol": -0.06, "RPBE": 0.02}, "easiest_top_over_the_lowest_state_in_the_perfect_crystal_eV": {"r²SCAN": 1.57, "PBEsol": 1.76, "RPBE": 1.47}, "easiest_direction_less_the_perfect_crystal_eV": {"r²SCAN": -0.76, "PBEsol": -0.74, "RPBE": -0.75}, "agreement": "The methods agree on the sign. In r²SCAN, PBEsol and RPBE the activation energy is lower along the boundary. They span 0.02 eV, or 3% of the largest.", "with_the_segregation_energy_counted": {"about": "That difference plus the segregation energy is the change in the activation energy of the flux of Ru, while it's dilute and in equilibrium with the perfect crystal. A strongly bound one soon fills its sites, and then gains less.", "easiest_direction_less_the_perfect_crystal_eV": {"r²SCAN": -0.82, "PBEsol": -0.8, "RPBE": -0.73}, "agreement": "The methods agree on the sign. In r²SCAN, PBEsol and RPBE that flux has a lower activation energy along the boundary. They span 0.09 eV, or 11% of the largest."}, "log10_rates": {"about": "The common logarithm of (kT/h) exp(−E/kT), per second, with that activation energy as E. The prefactor is assumed, and entropies and correlation are left out, so it may be off by a few powers of ten.", "at_100_C": {"easiest direction": {"r²SCAN": -9.1, "PBEsol": -11.8, "RPBE": -6.7, "spread": 5.1}, "perfect crystal": {"r²SCAN": -19.4, "PBEsol": -21.7, "RPBE": -16.8, "spread": 4.9}}, "at_400_C": {"easiest direction": {"r²SCAN": 0.9, "PBEsol": -0.6, "RPBE": 2.3, "spread": 2.9}, "perfect crystal": {"r²SCAN": -4.7, "PBEsol": -6.0, "RPBE": -3.3, "spread": 2.7}}}}, "structures": {"of": "Ru in place of Cu, with one Cu vacancy, at the boundary, relaxed in r²SCAN", "cell_A": [[10.1135, 0.0, 0.0], [5.0567, 11.8591, 0.0], [0.0, 0.0, 24.1077]], "boundary_at_z_A": 12.05, "symbols": "Cu Cu Cu Cu Cu Cu Cu Cu Cu Cu Cu Cu Cu Cu Cu Cu Cu Cu Cu Cu Cu Cu Cu Cu Cu Cu Cu Cu Cu Cu Cu Cu Cu Cu Cu Cu Cu Cu Cu Cu Cu Cu Cu Cu Cu Cu Cu Cu Cu Cu Cu Cu Cu Cu Cu Cu Cu Cu Cu Cu Cu Cu Cu Cu Cu Cu Cu Cu Cu Cu Cu Cu Cu Cu Cu Cu Cu Cu Cu Cu Cu Cu Cu Cu Cu Cu Cu Cu Cu Cu Cu Cu Cu Cu Cu Cu Cu Cu Cu Cu Cu Cu Cu Cu Cu Cu Cu Cu Cu Cu Cu Cu Cu Cu Cu Cu Cu Cu Cu Cu Cu Cu Cu Cu Cu Cu Cu Cu Cu Cu Cu Cu Cu Cu Cu Cu Cu Cu Cu Cu Cu Cu Cu Cu Cu Cu Cu Cu Cu Cu Cu Cu Cu Cu Cu Cu Cu Cu Cu Cu Cu Cu Cu Cu Cu Cu Cu Cu Cu Cu Cu Cu Cu Cu Cu Cu Cu Cu Cu Cu Cu Cu Cu Cu Cu Cu Cu Cu Cu Cu Cu Cu Cu Cu Cu Cu Cu Cu Cu Cu Cu Cu Cu Cu Cu Cu Cu Cu Cu Cu Cu Cu Cu Cu Cu Cu Cu Cu Cu Cu Cu Cu Cu Cu Cu Cu Cu Cu Cu Cu Cu Cu Cu Cu Cu Cu Cu Cu Cu Cu Cu Cu Cu Cu Cu Cu Ru", "lowest_form_A": [[1.26, 0.14, 0.59], [0.0, 2.31, 0.65], [1.26, 4.42, 1.07], [0.0, 6.72, 1.41], [1.26, 8.96, 1.5], [1.26, 3.03, 22.61], [0.0, 0.79, 22.69], [1.26, 10.34, 23.04], [0.0, 8.24, 23.46], [1.26, 6.07, 23.52], [3.79, 0.14, 0.59], [2.53, 2.31, 0.65], [3.79, 4.42, 1.07], [2.53, 6.72, 1.41], [3.79, 8.96, 1.5], [3.79, 3.03, 22.61], [2.53, 0.79, 22.69], [3.79, 10.34, 23.04], [2.53, 8.24, 23.46], [3.79, 6.07, 23.52], [6.32, 0.14, 0.59], [5.06, 2.31, 0.65], [6.32, 4.42, 1.07], [5.06, 6.72, 1.41], [6.32, 8.96, 1.5], [6.32, 3.03, 22.61], [5.06, 0.79, 22.69], [6.32, 10.34, 23.04], [5.06, 8.24, 23.46], [6.32, 6.07, 23.52], [8.85, 0.14, 0.59], [7.58, 2.31, 0.65], [8.85, 4.42, 1.07], [7.58, 6.72, 1.41], [8.85, 8.96, 1.5], [8.85, 3.03, 22.61], [7.58, 0.79, 22.69], [8.85, 10.34, 23.04], [7.58, 8.24, 23.46], [8.85, 6.07, 23.52], [-0.0, 10.94, 2.37], [1.26, 1.3, 2.71], [0.0, 3.44, 2.99], [1.26, 5.64, 3.3], [-0.0, 7.87, 3.58], [1.26, 9.92, 4.19], [0.0, 0.22, 4.64], [1.26, 2.4, 4.94], [0.0, 4.57, 5.23], [1.26, 6.76, 5.53], [-0.0, 8.88, 6.04], [1.26, 10.99, 6.53], [0.01, 1.32, 6.88], [1.26, 3.49, 7.18], [0.0, 5.68, 7.46], [1.26, 7.83, 7.88], [0.0, 9.89, 8.48], [1.26, 0.27, 8.84], [0.04, 2.42, 9.17], [1.26, 4.59, 9.38], [0.0, 6.82, 9.71], [1.26, 8.81, 10.56], [-0.01, 11.05, 10.64], [0.02, 3.54, 11.46], [1.26, 5.74, 11.48], [1.26, 11.69, 12.63], [-0.01, 9.55, 12.7], [1.26, 7.45, 13.1], [-0.01, 5.19, 13.49], [1.26, 3.04, 13.69], [0.05, 0.94, 14.27], [1.26, 10.57, 14.74], [-0.0, 8.43, 15.02], [1.26, 6.25, 15.36], [-0.01, 4.04, 15.68], [1.26, 1.95, 16.17], [-0.0, 11.66, 16.64], [1.27, 9.48, 16.96], [-0.0, 7.3, 17.27], [1.26, 5.12, 17.6], [-0.0, 2.98, 18.05], [1.26, 0.88, 18.55], [-0.0, 10.54, 18.88], [1.26, 8.36, 19.19], [-0.01, 6.18, 19.5], [1.26, 4.02, 19.91], [-0.0, 1.96, 20.52], [1.26, 11.6, 20.8], [-0.0, 9.4, 21.12], [1.26, 7.25, 21.42], [-0.0, 5.02, 21.74], [2.53, 10.94, 2.37], [3.79, 1.3, 2.7], [2.53, 3.44, 2.99], [3.79, 5.64, 3.3], [2.53, 7.87, 3.59], [3.79, 9.93, 4.2], [2.52, 0.22, 4.64], [3.79, 2.39, 4.93], [2.52, 4.57, 5.23], [3.79, 6.77, 5.53], [2.53, 8.88, 6.03], [3.79, 10.99, 6.55], [2.52, 1.32, 6.88], [3.78, 3.49, 7.16], [2.53, 5.68, 7.46], [3.79, 7.83, 7.88], [2.53, 9.88, 8.48], [3.78, 0.25, 8.78], [2.49, 2.42, 9.17], [3.78, 4.58, 9.38], [2.52, 6.82, 9.71], [3.79, 8.81, 10.55], [2.53, 11.05, 10.64], [3.79, 1.48, 11.0], [2.5, 3.54, 11.46], [3.78, 5.73, 11.47], [3.84, 11.68, 12.62], [2.53, 9.55, 12.7], [3.8, 7.45, 13.1], [2.53, 5.19, 13.49], [3.79, 2.94, 13.59], [2.47, 0.94, 14.27], [3.8, 10.58, 14.73], [2.53, 8.43, 15.02], [3.8, 6.25, 15.36], [2.53, 4.04, 15.68], [3.77, 1.94, 16.17], [2.53, 11.66, 16.65], [3.79, 9.48, 16.96], [2.53, 7.3, 17.27], [3.8, 5.12, 17.59], [2.53, 2.98, 18.05], [3.79, 0.88, 18.56], [2.53, 10.54, 18.88], [3.79, 8.36, 19.18], [2.53, 6.18, 19.5], [3.79, 4.02, 19.9], [2.53, 1.96, 20.52], [3.8, 11.6, 20.8], [2.53, 9.4, 21.12], [3.79, 7.25, 21.41], [2.53, 5.02, 21.74], [5.06, 10.94, 2.37], [6.32, 1.3, 2.7], [5.06, 3.44, 2.99], [6.32, 5.64, 3.31], [5.06, 7.87, 3.59], [6.32, 9.93, 4.2], [5.05, 0.22, 4.62], [6.32, 2.39, 4.93], [5.05, 4.57, 5.23], [6.32, 6.76, 5.54], [5.06, 8.88, 6.04], [6.32, 11.0, 6.57], [5.05, 1.32, 6.85], [6.32, 3.49, 7.14], [5.06, 5.67, 7.46], [6.32, 7.83, 7.88], [5.06, 9.89, 8.49], [6.32, 0.25, 8.76], [5.05, 2.45, 9.08], [6.32, 4.58, 9.37], [5.05, 6.81, 9.7], [6.32, 8.8, 10.56], [5.08, 11.04, 10.67], [6.32, 1.49, 10.97], [5.05, 3.58, 11.43], [6.32, 5.75, 11.47], [5.07, 9.55, 12.68], [6.32, 7.45, 13.1], [5.06, 5.16, 13.48], [6.32, 2.92, 13.58], [5.04, 0.91, 14.37], [6.32, 10.63, 14.59], [5.06, 8.45, 15.01], [6.32, 6.25, 15.35], [5.05, 4.01, 15.64], [6.32, 1.94, 16.19], [5.07, 11.67, 16.6], [6.32, 9.51, 16.91], [5.06, 7.31, 17.26], [6.32, 5.11, 17.57], [5.05, 2.98, 18.04], [6.32, 0.88, 18.57], [5.06, 10.55, 18.86], [6.32, 8.38, 19.16], [5.06, 6.19, 19.49], [6.32, 4.02, 19.9], [5.06, 1.96, 20.52], [6.32, 11.6, 20.79], [5.06, 9.4, 21.11], [6.32, 7.26, 21.41], [5.06, 5.02, 21.73], [7.58, 10.94, 2.37], [8.85, 1.3, 2.7], [7.58, 3.44, 2.99], [8.85, 5.64, 3.3], [7.58, 7.87, 3.59], [8.85, 9.93, 4.2], [7.58, 0.22, 4.62], [8.85, 2.39, 4.94], [7.59, 4.57, 5.23], [8.85, 6.77, 5.53], [7.58, 8.88, 6.04], [8.85, 10.99, 6.55], [7.59, 1.32, 6.85], [8.86, 3.49, 7.16], [7.59, 5.67, 7.46], [8.85, 7.83, 7.88], [7.58, 9.89, 8.49], [8.86, 0.25, 8.78], [7.6, 2.45, 9.08], [8.86, 4.58, 9.38], [7.59, 6.81, 9.7], [8.84, 8.81, 10.55], [7.56, 11.04, 10.67], [8.86, 1.48, 11.0], [7.59, 3.58, 11.43], [8.86, 5.73, 11.47], [8.79, 11.68, 12.62], [7.56, 9.55, 12.68], [8.84, 7.45, 13.1], [7.58, 5.16, 13.48], [8.85, 2.94, 13.59], [7.6, 0.91, 14.37], [8.84, 10.58, 14.73], [7.58, 8.45, 15.01], [8.83, 6.25, 15.36], [7.58, 4.01, 15.64], [8.86, 1.94, 16.17], [7.58, 11.67, 16.59], [8.85, 9.48, 16.96], [7.58, 7.31, 17.26], [8.84, 5.12, 17.59], [7.59, 2.98, 18.04], [8.85, 0.88, 18.56], [7.58, 10.55, 18.86], [8.85, 8.36, 19.18], [7.58, 6.19, 19.49], [8.85, 4.02, 19.9], [7.58, 1.96, 20.52], [8.85, 11.6, 20.8], [7.58, 9.4, 21.11], [8.85, 7.25, 21.41], [7.58, 5.02, 21.73], [1.26, 1.2, 11.8]], "top_of_the_easiest_route_A": [[1.26, 0.14, 0.59], [0.0, 2.31, 0.65], [1.26, 4.42, 1.07], [0.0, 6.72, 1.41], [1.26, 8.96, 1.5], [1.26, 3.03, 22.61], [0.0, 0.79, 22.69], [1.26, 10.34, 23.04], [0.0, 8.24, 23.46], [1.26, 6.07, 23.52], [3.79, 0.14, 0.59], [2.53, 2.31, 0.65], [3.79, 4.42, 1.07], [2.53, 6.72, 1.41], [3.79, 8.96, 1.5], [3.79, 3.03, 22.61], [2.53, 0.79, 22.69], [3.79, 10.34, 23.04], [2.53, 8.24, 23.46], [3.79, 6.07, 23.52], [6.32, 0.14, 0.59], [5.06, 2.31, 0.65], [6.32, 4.42, 1.07], [5.06, 6.72, 1.41], [6.32, 8.96, 1.5], [6.32, 3.03, 22.61], [5.06, 0.79, 22.69], [6.32, 10.34, 23.04], [5.06, 8.24, 23.46], [6.32, 6.07, 23.52], [8.85, 0.14, 0.59], [7.58, 2.31, 0.65], [8.85, 4.42, 1.07], [7.58, 6.72, 1.41], [8.85, 8.96, 1.5], [8.85, 3.03, 22.61], [7.58, 0.79, 22.69], [8.85, 10.34, 23.04], [7.58, 8.24, 23.46], [8.85, 6.07, 23.52], [-0.01, 10.94, 2.37], [1.25, 1.3, 2.7], [-0.01, 3.44, 2.99], [1.24, 5.64, 3.3], [-0.03, 7.86, 3.59], [1.24, 9.91, 4.19], [-0.02, 0.2, 4.6], [1.23, 2.39, 4.93], [-0.04, 4.57, 5.22], [1.22, 6.75, 5.54], [-0.03, 8.86, 6.04], [1.23, 10.97, 6.53], [-0.05, 1.29, 6.82], [1.18, 3.48, 7.18], [-0.06, 5.66, 7.46], [1.22, 7.8, 7.88], [-0.03, 9.87, 8.47], [1.21, 0.25, 8.79], [-0.16, 2.37, 9.04], [1.12, 4.52, 9.46], [-0.03, 6.76, 9.72], [1.25, 8.75, 10.57], [-0.03, 11.01, 10.63], [1.27, 5.74, 11.5], [1.35, 11.71, 12.62], [0.05, 9.54, 12.7], [1.33, 7.46, 13.11], [0.06, 5.17, 13.51], [1.38, 3.02, 13.78], [0.07, 0.99, 14.36], [1.31, 10.58, 14.74], [0.04, 8.43, 15.0], [1.31, 6.26, 15.38], [0.04, 4.04, 15.69], [1.32, 1.96, 16.23], [0.04, 11.66, 16.65], [1.3, 9.48, 16.96], [0.03, 7.31, 17.26], [1.3, 5.12, 17.61], [0.03, 2.99, 18.08], [1.3, 0.88, 18.57], [0.03, 10.54, 18.88], [1.29, 8.36, 19.19], [0.02, 6.19, 19.5], [1.28, 4.02, 19.92], [0.02, 1.97, 20.53], [1.28, 11.6, 20.8], [0.01, 9.4, 21.12], [1.27, 7.25, 21.42], [0.01, 5.02, 21.74], [2.52, 10.94, 2.36], [3.78, 1.3, 2.7], [2.52, 3.44, 2.99], [3.77, 5.64, 3.3], [2.5, 7.86, 3.59], [3.77, 9.9, 4.18], [2.5, 0.21, 4.63], [3.76, 2.39, 4.94], [2.48, 4.56, 5.23], [3.75, 6.75, 5.53], [2.49, 8.85, 6.03], [3.76, 10.96, 6.5], [2.48, 1.32, 6.88], [3.7, 3.49, 7.16], [2.45, 5.65, 7.47], [3.76, 7.8, 7.88], [2.49, 9.84, 8.45], [3.73, 0.26, 8.79], [2.34, 2.44, 9.16], [3.69, 4.59, 9.4], [2.5, 6.79, 9.7], [3.8, 8.76, 10.57], [2.49, 10.94, 10.62], [3.48, 1.5, 11.05], [2.59, 3.7, 11.51], [3.84, 5.83, 11.48], [3.89, 11.76, 12.61], [2.59, 9.56, 12.71], [3.86, 7.5, 13.13], [2.6, 5.22, 13.52], [3.86, 2.96, 13.63], [2.6, 0.94, 14.37], [3.84, 10.6, 14.72], [2.58, 8.44, 15.04], [3.86, 6.27, 15.37], [2.59, 4.06, 15.71], [3.84, 1.96, 16.21], [2.57, 11.66, 16.65], [3.84, 9.49, 16.95], [2.57, 7.31, 17.28], [3.84, 5.13, 17.6], [2.57, 2.99, 18.08], [3.82, 0.88, 18.57], [2.56, 10.55, 18.88], [3.82, 8.37, 19.18], [2.55, 6.19, 19.51], [3.82, 4.03, 19.92], [2.55, 1.97, 20.53], [3.81, 11.59, 20.8], [2.54, 9.4, 21.12], [3.81, 7.26, 21.42], [2.54, 5.02, 21.75], [5.05, 10.94, 2.36], [6.31, 1.3, 2.7], [5.04, 3.44, 2.99], [6.3, 5.64, 3.3], [5.03, 7.86, 3.59], [6.3, 9.91, 4.19], [5.03, 0.21, 4.62], [6.29, 2.39, 4.92], [5.01, 4.57, 5.22], [6.28, 6.75, 5.53], [5.03, 8.85, 6.04], [6.29, 10.98, 6.54], [5.01, 1.31, 6.86], [6.24, 3.49, 7.13], [4.99, 5.66, 7.46], [6.3, 7.81, 7.88], [5.03, 9.85, 8.47], [6.27, 0.23, 8.76], [4.89, 2.45, 9.09], [6.23, 4.57, 9.37], [5.07, 6.79, 9.69], [6.32, 8.78, 10.55], [5.03, 11.04, 10.61], [6.04, 1.46, 10.97], [5.03, 3.6, 11.44], [6.38, 5.71, 11.47], [6.41, 12.1, 12.4], [5.13, 9.62, 12.67], [6.36, 7.47, 13.06], [5.11, 5.18, 13.48], [6.37, 2.95, 13.59], [5.13, 0.93, 14.39], [6.37, 10.65, 14.62], [5.12, 8.47, 15.01], [6.37, 6.26, 15.34], [5.11, 4.03, 15.66], [6.37, 1.96, 16.22], [5.11, 11.67, 16.61], [6.37, 9.51, 16.91], [5.1, 7.32, 17.26], [6.36, 5.12, 17.57], [5.09, 2.99, 18.07], [6.35, 0.88, 18.58], [5.09, 10.55, 18.87], [6.35, 8.38, 19.17], [5.08, 6.19, 19.5], [6.34, 4.03, 19.91], [5.08, 1.97, 20.52], [6.34, 11.6, 20.8], [5.07, 9.4, 21.11], [6.34, 7.26, 21.41], [5.07, 5.03, 21.74], [7.58, 10.94, 2.37], [8.84, 1.3, 2.69], [7.57, 3.44, 2.98], [8.83, 5.64, 3.3], [7.56, 7.86, 3.59], [8.83, 9.92, 4.19], [7.56, 0.2, 4.6], [8.82, 2.38, 4.9], [7.54, 4.57, 5.21], [8.81, 6.75, 5.53], [7.56, 8.87, 6.04], [8.82, 10.99, 6.54], [7.54, 1.3, 6.82], [8.77, 3.48, 7.11], [7.52, 5.66, 7.45], [8.82, 7.81, 7.89], [7.55, 9.88, 8.46], [8.79, 0.18, 8.7], [7.42, 2.44, 9.02], [8.75, 4.52, 9.33], [7.6, 6.76, 9.72], [8.85, 8.78, 10.54], [7.57, 10.99, 10.62], [8.49, 1.32, 10.83], [7.58, 3.49, 11.4], [8.94, 5.52, 11.46], [8.93, 11.7, 12.63], [7.62, 9.59, 12.68], [8.89, 7.41, 13.0], [7.63, 5.16, 13.47], [8.93, 2.98, 13.52], [7.66, 0.95, 14.39], [8.9, 10.58, 14.74], [7.64, 8.45, 14.97], [8.89, 6.26, 15.34], [7.64, 4.02, 15.64], [8.9, 1.95, 16.23], [7.63, 11.67, 16.63], [8.89, 9.48, 16.95], [7.62, 7.32, 17.24], [8.88, 5.12, 17.58], [7.62, 2.99, 18.07], [8.88, 0.88, 18.57], [7.61, 10.55, 18.87], [8.87, 8.37, 19.18], [7.61, 6.19, 19.49], [8.87, 4.03, 19.92], [7.61, 1.97, 20.53], [8.86, 11.6, 20.8], [7.6, 9.4, 21.11], [8.86, 7.25, 21.41], [7.59, 5.03, 21.74], [0.46, 2.47, 11.48]]}, "notes_on_the_results": {"doubts": ["For Ru as an interstitial, or on a site beside an interstitial Cu atom, at the boundary: its highest hop along [11-3] moves 4 atoms at once, by 9.2 Å in all, in a cell only 10.1 Å wide, so its barrier may depend on that width."]}, "run_times": ["search for forms and paths on the learned potential PET-MAD, 21 runs (107 to 249 atoms): 1 to 5,494 s each on 8 vCPUs (AMD EPYC, AMD EPYC 9755, Intel Xeon).", "search for forms and paths on the learned potential PET-MAD, 2 runs (247 to 249 atoms): 3,318 to 11,442 s each on 16 vCPUs (AMD EPYC, AMD EPYC 9755).", "force constants on the learned potential PET-MAD, from which DFT's optimiser starts, 48 runs (247 to 249 atoms): 83 to 419 s each on 8 vCPUs (AMD EPYC 9755).", "r²SCAN relaxations of forms, paths and saddles in the DFT code, 53 runs (247 to 249 atoms): 26 to 366 s each on one H100.", "r²SCAN single point, with a search for lower electronic states, in the DFT code, 30 runs (107 to 249 atoms): 31 to 157 s each on one H100.", "PBEsol stresses of the perfect crystal, for its lattice, in the DFT code (1 atoms): 4 s on 16 vCPUs (AMD EPYC).", "PBEsol single point, with a search for lower electronic states, in the DFT code, 14 runs (107 to 249 atoms): 20 to 77 s each on one H100.", "RPBE stresses of the perfect crystal, for its lattice, in the DFT code (1 atoms): 5 s on 16 vCPUs (AMD EPYC).", "RPBE single point, with a search for lower electronic states, in the DFT code, 14 runs (107 to 249 atoms): 22 to 90 s each on one H100.", "r²SCAN single point, with a search for lower electronic states, in the DFT code (248 atoms): 76 s on one H200.", "PBEsol single point, with a search for lower electronic states, in the DFT code (248 atoms): 39 s on one H200.", "RPBE single point, with a search for lower electronic states, in the DFT code (248 atoms): 40 s on one H200.", "r²SCAN relaxations of forms, paths and saddles in the DFT code, 7 runs (107 to 108 atoms): 572 to 1,474 s each on 8 vCPUs (AMD EPYC 9755).", "r²SCAN single point, with a search for lower electronic states, in the DFT code (108 atoms): 371 s on 16 vCPUs (AMD EPYC).", "PBEsol single point, with a search for lower electronic states, in the DFT code (108 atoms): 311 s on 8 vCPUs (AMD EPYC).", "RPBE single point, with a search for lower electronic states, in the DFT code (108 atoms): 339 s on 8 vCPUs (AMD EPYC)."]}